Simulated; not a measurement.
{"formula": "Ba2InSbAs", "space_group": "P2_1/m", "property": "electric field gradients and quadrupole couplings", "method": {"name": "r²SCAN+rVV10", "program": "dft", "known_error": "In our tests on 74 crystals, 83 quadrupole couplings of various elements lay typically 10% from the measured ones, and within 25% four times in five, though small ones can be far off."}, "notes": ["The gradients are for atoms at rest. Vzz is the tensor's principal value of largest size. A coupling is the size of eQVzz/h, for the isotope's tabulated quadrupole moment Q (Stone, IAEA, INDC(NDS)-0833, 2021). A site's number counts its element's sites in the structure's order.", "Spin–orbit coupling is left out, which can move the gradients at and beside In and Sb. In our tests it moved some heavy elements' by next to nothing, and Bi's in Bi₂Se₃ by over half."], "caution": "Some of these results are doubtful; see the notes after them.", "values": {"sites": {"Ba1": {"Vzz_1e21_V_per_m2": 5.49, "asymmetry": 0.17, "isotope": "137Ba", "quadrupole_coupling_size_MHz": 31.3, "highest_NQR_line_MHz": 15.7}, "Ba2": {"Vzz_1e21_V_per_m2": 4.44, "asymmetry": 0.1, "isotope": "137Ba", "quadrupole_coupling_size_MHz": 25.3, "highest_NQR_line_MHz": 12.7}, "In": {"Vzz_1e21_V_per_m2": -11.2, "asymmetry": 0.43, "isotope": "115In", "quadrupole_coupling_size_MHz": 209, "highest_NQR_line_MHz": 34.3}, "Sb": {"Vzz_1e21_V_per_m2": -17.3, "asymmetry": 0.67, "isotope": "121Sb", "quadrupole_coupling_size_MHz": 227, "highest_NQR_line_MHz": 63.5}, "As": {"Vzz_1e21_V_per_m2": 16.5, "asymmetry": 0.39, "Vzz_axis": "towards a neighbouring In", "isotope": "75As", "quadrupole_coupling_size_MHz": 124, "highest_NQR_line_MHz": 63.5}}}, "structure": {"cell": {"a": 8.29, "b": 4.619, "c": 10.133, "beta": 110.36}, "sites": [["Ba", "2e", 0.1478, 0.25, 0.3883], ["Ba", "2e", 0.2499, 0.25, 0.9811], ["In", "2e", 0.5146, 0.25, 0.676], ["Sb", "2e", 0.6861, 0.25, 0.2816], ["As", "2e", 0.839, 0.25, 0.8291]], "relaxed_in": "r²SCAN+rVV10", "starting_structure": "a calculated one from the Alexandria database"}, "ground_state": {"method": "r²SCAN+rVV10", "program": "dft", "energy_above_hull_meV_per_atom": 93, "magnetic_order": "none"}, "notes_on_the_results": {"notes": ["By Löwdin's projections, As's p orbital along the axis of Vzz holds 1.13 electrons, and the two across it 1.38 each on average. These counts move charge from anions to cations, so they compare only between sites with like neighbours, and to about 0.03 electron. In our tests such counts followed large changes of a gradient, but not always those of about 10%.", "At Ba1, Ba2, In and Sb, a coarser mesh of k-points may change the gradient by up to a quarter, or by 0.04 × 10²¹ V/m² where it is small."]}, "run_times": {"this_property": ["r²SCAN+rVV10 single point with electric field gradients, 2 runs (10 atoms): 29 s (540 k-points) and 55 s (1,120 k-points) on 16 vCPUs (AMD EPYC).", "r²SCAN+rVV10 single point (10 atoms, 270 k-points): 28 s on 16 vCPUs (AMD EPYC).", "Together these used 30 vCPU-minutes."]}}